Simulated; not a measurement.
{"material": "amorphous Hf₉₅Zr₅ oxide", "family": "optical oxide films and glasses", "design": {"base": "Hf", "second": "Zr", "second_percent": 5, "third": null, "third_percent": 0, "fourth": null, "fourth_percent": 0}, "nominal_atomic_percent": {"Hf": 31.67, "O": 66.67, "Zr": 1.67}, "method": "The learned potential PET-MAD-S 1.6 cooled 6 melts of about 99 atoms (starting temperature 4200 to 4500 K) at 93 to 290 K/ps, with its pressure corrected to DFT's, to 45% of their starting temperature, and then to 300 K in a few ps. r²SCAN+rVV10 then relaxed each glass's atoms and volume at 0 K. Springs kept the hot anions from pairing. So fast a quench leaves more disorder than a real glass has, and the composition may really crystallise or unmix. VASP then calculated the cells in r²SCAN+rVV10 at one k-point, without spin. A cell counts as relaxed if no force is over 0.15 eV/Å. A learned potential proposes how the ions follow a strain or a field, and directions in which it slides are pinned. That can leave one cell's modulus a fifth too high. The moduli are Voigt's averages, an upper bound. Neighbours are counted within 1.32 times the cation's usual distance to its three nearest anions, and their means are over the cations. The mean bond length averages each kind of bond's median. The formation energy is from the elements' crystals and molecules, whose runs had their own cutoff and k-meshes, with no correction. The electrons' responses are plain r²SCAN's. The spectrum is of independent electrons on a finer mesh, with the empty bands raised by HSE06's shift. Tauc's line is fitted where α is 30,000 to 200,000 per cm, and no gap is given where it ends well below the cells' lowest transitions. The index is at 633 nm, from ε∞ in a finite field, with that spectrum's dispersion.", "check_against_measurements": {"summary": "Against measurements on dense films and bulk glasses of oxides and oxynitrides, this method's mean error, and its root-mean-square error in a change, were: density 1% low and 5% (45 cases); Young's modulus 18% low and 21% (29 cases); index 1% high and 3% (34 cases); dielectric constant κ 3% low and 37% (76 cases); Tauc gap 13% low and 23% (31 cases, and 1 with no value). Over amorphous materials of all sorts, they were 1% high and 2% for 50 bond lengths, and 1% high and 13% for 53 coordination numbers. No formation energy or thermal conductivity was compared.", "properties": {"density": {"bar": "met", "least_change_taken_as_resolved": "12%"}, "Young's modulus": {"bar": "missed, with an error in a change of 21% (23% among films), against a bar of 11% and 64% for predicting no change", "least_change_taken_as_resolved": "26%"}, "refractive index": {"bar": "missed, with an error in a change of 4.1% among films, against a bar of 3.5% and 19% for predicting no change", "least_change_taken_as_resolved": "7%"}, "dielectric constant κ": {"bar": "missed, with an error in a change of 37% (45% among films), against a bar of 15% and 90% for predicting no change", "least_change_taken_as_resolved": "57%"}, "Tauc gap": {"bar": "missed, with an error in a change of 23%, against a bar of 9% and 39% for predicting no change", "least_change_taken_as_resolved": "26%"}, "mean bond length": {"bar": "missed, with an error in a change of 2.7% among films, against a bar of 2% and 22% for predicting no change", "least_change_taken_as_resolved": "4%"}, "mean coordination number": {"bar": "missed, with an error in a change of 13% (15% among films), against a bar of 10% and 69% for predicting no change", "least_change_taken_as_resolved": "17%"}}}, "density_g_per_cm3": {"mean": 9.328, "standard_error": 0.05, "cells": 6}, "youngs_modulus_gpa": {"mean": 145.289, "standard_error": 6.36, "cells": 6}, "refractive_index": {"mean": 2.104, "standard_error": 0.008, "cells": 4}, "static_dielectric_constant": {"mean": 19.274, "standard_error": 0.822, "cells": 4}, "tauc_gap_ev": {"mean": 5.415, "standard_error": 0.063, "cells": 4}, "mean_coordination": {"mean": 6.505, "standard_error": 0.077, "cells": 6}, "mean_bond_length_angstrom": {"mean": 2.107, "standard_error": 0.005, "cells": 6}, "formation_energy_ev_per_atom": {"mean": -3.728, "standard_error": 0.004, "cells": 6}, "reuss_lower_bound_on_youngs_modulus_gpa": 125.772, "neighbours": {"Hf": {"O": {"number": 6.495, "median_distance_angstrom": 2.106}}, "O": {"Hf": {"number": 3.083, "median_distance_angstrom": 2.106}, "Zr": {"number": 0.169, "median_distance_angstrom": 2.137}}, "Zr": {"O": {"number": 6.7, "median_distance_angstrom": 2.137}}}, "spectrum": {"note": "Near and below the gap it includes the defect states that so fast a quench leaves.", "photon_energy_ev": [4.4, 4.9, 5.4, 5.9, 6.4, 6.9, 7.4, 7.9, 8.4], "epsilon_2": [0.0, 0.0, 0.033, 0.311, 1.13, 2.467, 4.058, 5.139, 5.65]}, "notes_on_the_results": {"remarks": ["1 of the 6 melts showed Bragg peaks at first, and ended amorphous only when cooled again, faster.", "HSE06's highest filled and lowest empty levels at Γ, which may be a defect's, lie 5.12, 5.26, 5.24, 5.46 eV apart in the cells. It puts the six levels on each side of the gap 1.11 eV further apart, on average, than r²SCAN does.", "Tauc's line is fitted to the cells' mean r²SCAN spectrum of independent electrons, raised by that much, where α is 30,000 to 200,000 cm⁻¹. α first reaches 10,000 cm⁻¹ at 5.55 eV and 100,000 cm⁻¹ at 6.25 eV.", "The cells' own indices are 2.109, 2.087, 2.097, 2.124, and those cells' mean density is 9.336 g/cm³."]}, "run_times": ["melt and quench on the learned potential PET-MAD-S 1.6, 4 runs (99 atoms): 4,427 to 6,131 s each on 4 vCPUs (AMD EPYC).", "r²SCAN+rVV10 relaxation in VASP, 6 runs (99 atoms): 254 to 1,139 s each on 16 vCPUs (AMD EPYC, Intel Xeon).", "r²SCAN response to a field in VASP, 4 runs (99 atoms): 843 to 1,996 s each on 16 vCPUs (AMD EPYC, Intel Xeon).", "r²SCAN+rVV10 force constants in VASP, 4 runs (99 atoms): 534 to 1,005 s each on 16 vCPUs (AMD EPYC, Intel Xeon).", "r²SCAN+rVV10 elastic constants in VASP, 6 runs (99 atoms): 823 to 1,295 s each on 16 vCPUs (AMD EPYC, Intel Xeon).", "HSE06 levels in VASP, 4 runs (99 atoms): 173 to 1,068 s each on 16 vCPUs (AMD EPYC, Intel Xeon).", "r²SCAN optical spectrum in VASP, 4 runs (99 atoms): 512 to 818 s each on 16 vCPUs (AMD EPYC, Intel Xeon).", "melt and quench on the learned potential PET-MAD-S 1.6 (with VASP's single points, to correct its pressure), 2 runs (99 atoms): 7,315 to 7,684 s each on 4 vCPUs (AMD EPYC)."]}